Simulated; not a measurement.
{"title": "A matched pair for the selective deposition of W: WF₆, with SiMe₃(NMe₂) as the inhibitor, on W(110) and on SiO₂", "precursor": "WF₆ [tungsten hexafluoride]", "inhibitor": "SiMe₃(NMe₂) [(dimethylamino)trimethylsilane]", "co-reactant": "H₂ [hydrogen]", "series": ["Selective deposition: each precursor, after SiMe₃(NMe₂) [(dimethylamino)trimethylsilane], on two surfaces. The first is bare W(110), and the second is amorphous SiO₂ with 4.1 OH per nm²", "Selective deposition: WF₆ [tungsten hexafluoride], after each inhibitor, on two surfaces. The first is bare W(110), and the second is amorphous SiO₂ with 4.1 OH per nm²"], "method": "Plane-wave PAW DFT, on periodic slabs. Learned potentials quenched any glass and proposed the poses and paths, and r²SCAN+rVV10 refined the lowest, so it gives the structures, bond lengths and charges. The other functionals' energies are single points on those structures, with hybrids only where the slab has a gap. A lower pose or path may exist, and only a few sorts of first reaction were searched. On a layer those were up to three sorts at what is left of the surface, and one attack on the inhibitor.", "known_errors": "Such calculations failed our test of whether they predict a measured selectivity. A kinetic rule, which we fixed beforehand, turned their energies into a call of growth on one surface, on the other, or with no selectivity. It was right for 22 of 50 published cases (44%), where always saying “no selectivity” is right for 25. Of the 25 selective cases it got 6 and had 3 backwards, and it called 9 of the other 25 selective. Where all the functionals agreed it was right for 19 of 38. On 24 further cases it got 11, as does that same guess. This tests the slabs, the energies and that rule together, and says nothing of any one energy's accuracy. The simpler comparisons of rates that are given here weren't tested themselves, and neither they nor the methods' agreement should be read as a forecast of whether or where a film grows. Each surface is one small, ideal patch, which is taken to stay as it is. A rate is that of the most reactive site that was found, however scarce, so a face with few such sites can seem as reactive as one with many. Steps, grain boundaries, dirt, later reactions, the precursor's decomposition in the gas and the growth of nuclei are left out, so a ratio of first steps' rates isn't a film's selectivity. This method's transition states missed our check against measurements: r²SCAN+rVV10 put 18 of 19, mostly of small molecules on silicon and metals, lower against the gas than experiments do, and was off by 0.38 eV on average (76% of their mean size, or 3.7 decades in a rate at 250 °C), and rev-vdW-DF2 by 0.30 eV (59%). A second check judged r²SCAN+rVV10's mean errors by pass marks that we fixed beforehand. Its measurements are mostly of small molecules, and its desorptions mostly of weakly bound ones, near 200 K. The 55 free-energy barriers to desorption from metals were 22% off, mostly too high, which passes, but is no better than guessing one value for all (rev-vdW-DF2 was 30% off, mostly too low, and misses). Without Au and Ag r²SCAN+rVV10's error is 32%, which would miss. The 31 on bare oxides and graphite were 18% off, which passes (rev-vdW-DF2 was 29% off, and misses). The 20 prefactors of desorption were 1.5 decades off, mostly too high, which only just passes, but is no better than guessing one value for all. The 16 free-energy barriers to a first reaction on metals were 26% off, mostly too low, which misses (rev-vdW-DF2 was 26% off, mostly too low, and misses). The 14 free-energy barriers to a layer's decomposition on metals were 51% off, mostly too high, which misses, and is no better than guessing one value for all (rev-vdW-DF2 was 50% off, and misses). The worst was four times too high, in a perfect layer that left its fragments no free site, and 3 more layers gave no value. The 10 chances that a precursor reacts at a collision were 4.2 decades off, too high in 8, which misses, and is no better than guessing one value for all (rev-vdW-DF2 was 4.0 decades off, too high in 8, and misses). About half of those references are our estimates from the dose that saturates a face, whereas the calculation is for its best site. The 12 chances that H₂ or CH₄ reacts at a collision with a metal were 1.6 decades off, too high in 12, which passes (rev-vdW-DF2 was 1.0 decades off, too high in 10, and passes). The 43 full layers' densities were 27% off, which misses. On metals the outcome was right for 42 of 43 molecules that react on heating, and 18 of 27 that leave whole, which misses. Another 5 of its slowest cases hadn't ended. No rate was checked for a precursor of Mo, Ru or Hf, on a native oxide, or for any precursor on a layer. The SiO₂ slab isn't in its lowest form. The values here count from the slab as it was prepared, unless they say otherwise.", "definitions": "Energies are electronic ones, in eV, with no zero-point term. A binding energy, a top and a reaction energy count from the surface and the molecule apart, and are negative where they lie lower. A reaction's top is its highest saddle, or what stands in for one, and its products may lie higher still. Its barrier is that top above the whole molecule's bound state, as it's given. No barrier was searched between that state and the gas or a path's start, so the desorption barrier is taken as the binding's size. A reaction's values are those of the site where its path was followed, and its product may lie lower at another. A table of the fastest reaction's rates takes each method's own fastest at each temperature. But on a layer each reaction's way in from the gas was followed too, and gives the top where it's the harder step. A layer's loss counts from the intact layer, with any co-reactant apart. It's that of one of the better-held molecules, so a weaker one may go sooner, and the last ones later. A method that has no value for it is given r²SCAN+rVV10's in the fates. Those and the uptakes are a freshly dosed layer's, before any co-reactant. A star marks what is bound to the surface, and ·H a molecule or ligand that has taken up a hydrogen.", "rates": {"about": "Rates are by transition-state theory, from each named method's energies on r²SCAN+rVV10's structures, with a value for each temperature. The spread is the range of the methods' logarithms. rev-vdW-DF2 and optB88-vdW are close kin, so their agreement shows little. Gases are ideal, with their translation, rigid rotation, symmetry number and spin. Calculated vibrations are r²SCAN+rVV10's harmonic ones, of the whole molecule and of the surface's light atoms that it engages. A small imaginary one counts as real, and any under 50 cm⁻¹ is raised to that. Vibrations from the clean face are r²SCAN+rVV10's harmonic ones for the same sort of state without the inhibitor, so they leave out any entropy that crowding takes. Estimated vibrations come from a rule of ours, which turns a gas's rigid motions into soft vibrations and is fitted to calculated ones, so their prefactors are only typical ones. On 919 calculated states, most of them outside that fit, it misses the free energy's thermal part by 12% on average (about 13-fold in a rate at 280 °C), and by far more with bulky ligands, so it's shifted to match a like calculated state where there is one. Every site is taken to cover 0.2 nm², to match the calculated one, to ignore its neighbours and to trap each molecule that strikes it while it's empty. Desorption follows from that by detailed balance. “At once” marks a constant over kT/h, about 10¹³ s⁻¹, where this theory fails and no spread is given. A reaction's rate is how fast an unreacted site is converted for good, if that were its only reaction. A product can fall back until its by-product leaves, or until a further step uses it up, which is assumed to take a second. Only the time that a site spends unreacted is counted, unless a reaction's note says otherwise, so a rate can exceed that step's. A reaction with no barrier, whose product lies below the bound molecule, is taken straight from the gas, with no wait as that molecule, so its rate is an upper limit. A layer's group that leaves as a molecule counts as lost only once it's in the gas. An H atom that splits off an arriving molecule on a metal is assumed not to return. The rate includes the wait for a molecule, so it can't exceed the collisions, and methods that all reach that limit may still differ on the barrier. Tunnelling, other conformers and a weakly bound molecule's free gliding are left out, so the spread isn't the whole error. These are single steps on an ideal face, and not rates of growth.", "celsius": [250, 400, 550], "pressures_Pa": {"precursor": 10, "inhibitor": 100, "co-reactant": 100}}, "surfaces": {"W(110)": {"is": "bare W(110)", "work_function_eV": {"r²SCAN+rVV10": 4.99}}, "SiO₂": {"is": "amorphous SiO₂ with 4.1 OH per nm²", "note": "This is one patch of 1.5 nm² of one glass, whose sites differ from each other and from other patches'. It has strained small rings, and hollows about 5 Å deep.", "slab's_band_edges_from_the_vacuum_eV": {"r²SCAN+rVV10": {"highest_filled": -8.15, "lowest_empty": -1.93}, "HSE06-D3(BJ)": {"highest_filled": -9.09, "lowest_empty": -1.75}}}}, "precursor_on_the_clean_surfaces": {"W(110)": {"cell": "1.13 nm², 64 atoms before the gas, 3×3 k-points and 570 eV", "doubts": ["Some of these results are doubtful; see the notes after them."], "whole_molecule": {"held_by": "3 bonds between its F and the face's W and 3 bonds between its W and the face's W", "shortest_distances_Å": {"its F to the face's W": 2.09, "its W to the face's W": 2.84}, "its_most_stretched_bond": "W–F, by 12%", "bader_charge_of_the_bound_molecule_e": -1.28, "binding_energy_eV": {"r²SCAN+rVV10": -2.19, "rev-vdW-DF2": -1.66, "optB88-vdW": -1.75, "spread": "0.53 eV (24%)"}, "vibrations": "calculated", "desorption": {"log10_prefactor_per_second_at_400_C": 16.7, "log10_rate_constant_per_second": {"r²SCAN+rVV10": [-3.2, 1.3, 4.1], "rev-vdW-DF2": [2.0, 5.3, 7.4], "optB88-vdW": [1.1, 4.6, 6.8], "spread": [5.2, 4.0, 3.3]}}}, "fastest_reaction_by_r²SCAN+rVV10_at_400_C": {"equation": "WF₆ → WF₅* + F* (one of its paths)", "sort": "scission of its W–F bond", "lengths_at_its_top_Å": {"W–F, parting": 2.1}, "bader_charge_of_the_gas's_atoms_at_its_end_e": -2.07, "vibrations": "calculated", "log10_prefactor_per_second_at_400_C": 12.3}, "other_reactions": [{"equation": "WF₆ → WF₅* + F* (one of its paths)", "notes_on_the_results": {"doubts": ["At 400 °C its product mostly falls back."]}}], "notes_on_the_results": {"doubts": ["The search for poses also met a reacted state (WF₆ → WF₄* + F* + F*) at about -4.1 eV in r²SCAN+rVV10, below the bound molecule and every product on the surface that is given. No path to it is given, so the molecule may be held more firmly than these values and rates suggest."]}}, "SiO₂": {"cell": "1.45 nm², 101 atoms before the gas, 1×1 k-points and 570 eV", "whole_molecule": {"held_by": "1 hydrogen bond between its F and the face's H", "shortest_distances_Å": {"its F to the face's H": 2.2}, "bader_charge_of_the_bound_molecule_e": -0.03, "binding_energy_eV": {"r²SCAN+rVV10": -0.57, "rev-vdW-DF2": -0.43, "optB88-vdW": -0.65, "HSE06-D3(BJ)": -0.63, "ωB97M-V": -0.55, "spread": "0.22 eV (39%)"}, "vibrations": "calculated", "desorption": {"log10_prefactor_per_second_at_400_C": 15.4, "log10_rate_constant_per_second": {"r²SCAN+rVV10": [11.3, 12.2, 12.8], "rev-vdW-DF2": [12.6, "at once", "at once"], "optB88-vdW": [10.4, 11.6, 12.2], "HSE06-D3(BJ)": [10.6, 11.7, 12.4], "ωB97M-V": [11.5, 12.4, 12.9], "spread": [2.2, null, null]}}}, "fastest_reaction_by_r²SCAN+rVV10_at_400_C": {"equation": "O–H* + WF₆ → O–WF₅* + HF", "sort": "exchange of its F with the face's O–H", "lengths_at_its_top_Å": {"O–H, parting": 1.03, "H–F, forming": 1.39, "W–O, forming": 2.04}, "reaction_energy_with_the_by_product_in_the_gas_eV": {"r²SCAN+rVV10": 0.13, "rev-vdW-DF2": 0.19, "optB88-vdW": 0.09, "HSE06-D3(BJ)": 0.04, "ωB97M-V": 0.08, "spread": "0.15 eV (115%)"}, "the_same_with_the_product_settled_to_a_lower_form_which_the_rates_do_not_use_eV": {"r²SCAN+rVV10": 0.02, "rev-vdW-DF2": 0.12, "optB88-vdW": 0.0, "HSE06-D3(BJ)": -0.03, "ωB97M-V": -0.05, "spread": "0.17 eV"}, "desorption_barrier_of_the_by_product_eV": {"r²SCAN+rVV10": 0.49, "rev-vdW-DF2": 0.43, "optB88-vdW": 0.45, "HSE06-D3(BJ)": 0.42, "ωB97M-V": 0.4, "spread": "0.09 eV (18%)"}, "vibrations": "calculated", "log10_prefactor_per_second_at_400_C": 10.5}, "other_reactions": [{"equation": "WF₆ → WF₅* + F*, opening one of the face's Si–O bonds", "notes_on_the_results": {"doubts": ["At 400 °C its product mostly falls back."]}}]}}, "inhibitor_on_the_clean_surfaces": {"W(110)": {"cell": "1.13 nm², 64 atoms before the gas, 3×3 k-points and 510 eV", "whole_molecule": {"held_by": "1 bond between its N and the face's W", "shortest_distances_Å": {"its N to the face's W": 2.41}, "its_most_stretched_bond": "Si–N, by 6%", "bader_charge_of_the_bound_molecule_e": -0.08, "binding_energy_eV": {"r²SCAN+rVV10": -1.38, "rev-vdW-DF2": -1.11, "optB88-vdW": -1.14, "spread": "0.27 eV (20%)"}, "vibrations": "calculated", "desorption": {"log10_prefactor_per_second_at_400_C": 18.8, "log10_rate_constant_per_second": {"r²SCAN+rVV10": [6.2, 9.0, 10.8], "rev-vdW-DF2": [8.8, 11.1, 12.5], "optB88-vdW": [8.6, 10.9, 12.3], "spread": [2.6, 2.1, 1.7]}}}, "fastest_reaction_by_r²SCAN+rVV10_at_400_C": {"equation": "SiMe₃(NMe₂) → C₅H₁₄NSi* + H*, by C–H scission", "doubts": ["Some of these results are doubtful; see the notes after them."], "sort": "scission of one of its C–H bonds", "lengths_at_its_top_Å": {"C–H, parting": 1.39}, "bader_charge_of_the_gas's_atoms_at_its_end_e": -1.13, "reaction_energy_eV": {"r²SCAN+rVV10": -2.61, "rev-vdW-DF2": -2.16, "optB88-vdW": -2.03, "spread": "0.58 eV (22%)"}, "vibrations": "calculated", "log10_prefactor_per_second_at_400_C": 12.1, "notes_on_the_results": {"doubts": ["By r²SCAN+rVV10 at 400 °C its H could return within a second, so its rate holds only if that H is carried off.", "Its reaction energy is that of a lower form of the product, to which no way was calculated."]}}, "other_reactions": [{"equation": "SiMe₃(NMe₂) → SiMe₃* + NMe₂*", "doubts": ["Some of these results are doubtful; see the notes after them."], "r²SCAN+rVV10": {"reaction_energy_eV": -2.57}, "notes_on_the_results": {"doubts": ["No path was found.", "On its path the molecule comes near its periodic image, so the values include that contact."]}}]}, "SiO₂": {"cell": "1.45 nm², 101 atoms before the gas, 1×1 k-points and 540 eV", "whole_molecule": {"held_by": "1 hydrogen bond between its N and the face's H", "shortest_distances_Å": {"its N to the face's H": 1.61}, "its_most_stretched_bond": "Si–N, by 3%", "bader_charge_of_the_bound_molecule_e": 0.12, "binding_energy_eV": {"r²SCAN+rVV10": -1.08, "rev-vdW-DF2": -1.06, "optB88-vdW": -1.3, "HSE06-D3(BJ)": -1.18, "ωB97M-V": -1.06, "spread": "0.24 eV (22%)"}, "vibrations": "calculated", "desorption": {"log10_prefactor_per_second_at_400_C": 18.2, "log10_rate_constant_per_second": {"r²SCAN+rVV10": [8.8, 10.9, 12.2], "rev-vdW-DF2": [9.0, 11.1, 12.4], "optB88-vdW": [6.7, 9.3, 10.9], "HSE06-D3(BJ)": [7.9, 10.2, 11.7], "ωB97M-V": [9.1, 11.1, 12.4], "spread": [2.4, 1.8, 1.5]}}}, "fastest_reaction_by_r²SCAN+rVV10_at_400_C": {"equation": "O–H* + SiMe₃(NMe₂) → O–SiMe₃* + HNMe₂", "doubts": ["Some of these results are doubtful; see the notes after them."], "sort": "exchange of its NMe₂ with the face's O–H", "lengths_at_its_top_Å": {"O–H, parting": 2.16, "H–N, forming": 1.02, "Si–O, forming": 1.93}, "reaction_energy_with_the_by_product_in_the_gas_eV": {"r²SCAN+rVV10": -0.99, "rev-vdW-DF2": -0.92, "optB88-vdW": -1.02, "HSE06-D3(BJ)": -1.01, "ωB97M-V": -1.0, "spread": "0.10 eV (10%)"}, "desorption_barrier_of_the_by_product_eV": {"r²SCAN+rVV10": 0.51, "rev-vdW-DF2": 0.47, "optB88-vdW": 0.66, "HSE06-D3(BJ)": 0.54, "ωB97M-V": 0.54, "spread": "0.19 eV (37%)"}, "vibrations": "calculated", "log10_prefactor_per_second_at_400_C": 12.1, "notes_on_the_results": {"doubts": ["An approximate top stands in for its transition state, so its rate is rough.", "Its top is a saddle that a separate search of ours found, and wasn't converged again here."]}}}}, "inhibitor_layers": {"W(110)": {"form": "a layer of SiC₅H₁₄N from SiMe₃(NMe₂), held by C–W and N–W bonds (SiMe₃(NMe₂) → SiC₅H₁₄N* + ½ H₂)", "molecules_in_the_cell": 3, "molecules_per_nm2": 2.0, "height_Å": 5.4, "bonds_to_the_face": {"Si–W": {"for_each_molecule": 0.3, "mean_Å": 3.18}, "C–W": {"for_each_molecule": 2.3, "mean_Å": 2.36}, "N–W": {"for_each_molecule": 1.0, "mean_Å": 2.4}}, "share_of_the_face_hidden_from_above": 0.84, "widest_opening_from_above_Å": 1.4, "widest_opening_with_one_missing_Å": 7.0, "energy_of_adding_the_first_eV": {"r²SCAN+rVV10": -1.63, "rev-vdW-DF2": -1.39, "optB88-vdW": -1.34, "spread": "0.29 eV (18%)"}, "loss_by_heat": {"equation": "C₅H₁₄NSi* → CH₂* + C₄H₁₂NSi*", "doubts": ["Only the scission of one of each molecule's Si–C bonds was searched. Its other bonds may part far sooner.", "Some of these results are doubtful; see the notes after them."], "reaction_energy_eV": {"r²SCAN+rVV10": -0.3, "rev-vdW-DF2": -0.24, "optB88-vdW": -0.12, "spread": "0.18 eV (60%)"}, "vibrations": "calculated and estimated", "log10_rate_of_crossing_its_top_per_molecule_per_second": {"r²SCAN+rVV10": [11.0, 11.4, 11.6], "rev-vdW-DF2": [10.9, 11.2, 11.5], "optB88-vdW": [10.2, 10.7, 11.1], "spread": [0.8, 0.7, 0.5]}, "notes_on_the_results": {"doubts": ["By r²SCAN+rVV10 at 400 °C its product mostly falls back, so its rate of crossing is an upper limit on its decomposing by this path.", "In C₅H₁₄NSi* → CH₂* + C₄H₁₂NSi* nothing was followed to the gas. Its products lie where the path ended, which may be far above their lowest places. So the molecule may decompose nearly as fast as it crosses that top."]}}, "loss_by_H₂": {"equation": "C₅H₁₄NSi* + H₂ → SiMe₃(NMe₂) + H*", "doubts": ["Some of these results are doubtful; see the notes after them."], "reaction_energy_with_the_by_product_in_the_gas_eV": {"r²SCAN+rVV10": 0.5, "rev-vdW-DF2": 0.46, "optB88-vdW": 0.57, "spread": "0.11 eV (22%)"}, "vibrations": "calculated", "log10_rate_per_molecule_per_second": {"r²SCAN+rVV10": [-1.5, 1.7, 2.7], "rev-vdW-DF2": [-0.5, 2.0, 2.6], "optB88-vdW": [-0.6, 2.2, 2.9], "spread": [1.0, 0.5, 0.3]}, "notes_on_the_results": {"doubts": ["Its path passes through a minimum at -1.58 eV in r²SCAN+rVV10, and its rate includes the wait there, with another state's vibrations standing in for that minimum's.", "Its saddle is very loose, or another motion's.", "The layer is crowded, in that its weakest molecule gains 0.3 eV less than a lone one in r²SCAN+rVV10. Any one molecule's loss can relieve that, so a fast loss may only thin the layer."]}}}, "SiO₂": {"form": "a layer of SiC₃H₉ from SiMe₃(NMe₂), held by Si–O bonds, in place of some of the face's H (SiMe₃(NMe₂) + H* → SiC₃H₉* + C₂H₇N)", "molecules_in_the_cell": 4, "molecules_per_nm2": 2.8, "height_Å": 3.1, "bonds_to_the_face": {"Si–O": {"for_each_molecule": 1.0, "mean_Å": 1.67}}, "share_of_the_face_hidden_from_above": 0.79, "widest_opening_from_above_Å": 3.2, "widest_opening_with_one_missing_Å": 5.1, "face's_protons_left_in_the_cell": {"O–H": 2}, "energy_of_adding_the_first_eV": {"r²SCAN+rVV10": -1.06, "rev-vdW-DF2": -0.97, "optB88-vdW": -1.11, "HSE06-D3(BJ)": -1.12, "ωB97M-V": -1.06, "spread": "0.15 eV (14%)"}, "loss_by_heat": {"equation": "C₃H₉OSi* + H* → C₃H₁₀OSi", "doubts": ["Some of these results are doubtful; see the notes after them."], "reaction_energy_with_the_by_product_in_the_gas_eV": {"r²SCAN+rVV10": 2.16, "rev-vdW-DF2": 1.95, "optB88-vdW": 2.21, "HSE06-D3(BJ)": 2.31, "ωB97M-V": 2.17, "spread": "0.36 eV (17%)"}, "vibrations": "calculated and estimated", "log10_rate_per_molecule_per_second": {"r²SCAN+rVV10": [-1.4, 2.0, 4.1], "rev-vdW-DF2": [-0.4, 2.7, 4.7], "optB88-vdW": [-1.5, 2.2, 4.3], "HSE06-D3(BJ)": [-2.5, 1.3, 3.5], "ωB97M-V": [-1.7, 1.8, 3.9], "spread": [2.1, 1.4, 1.2]}, "notes_on_the_results": {"doubts": ["Its top has no imaginary vibration among the atoms that were moved, so it's very flat, or needs more of the face to move.", "A path with a saddle 0.28 eV lower was passed over, for its poorer product or its other stages.", "The step C₃H₉OSi* + H* → C₃H₁₀OSi uses up a cell's 2 remaining acidic H, so by itself it can take at most 2 of its 4 molecules, and only thins the layer.", "The layer is crowded, in that its weakest molecule gains 0.4 eV less than a lone one in r²SCAN+rVV10. Any one molecule's loss can relieve that, so a fast loss may only thin the layer."]}}, "loss_by_H₂": {"equation": "C₃H₉Si* + H₂ → C₃H₁₀Si + H*", "doubts": ["Some of these results are doubtful; see the notes after them."], "reaction_energy_with_the_by_product_in_the_gas_eV": {"rev-vdW-DF2": 1.13, "optB88-vdW": 1.4, "HSE06-D3(BJ)": 1.21, "ωB97M-V": 1.29}, "vibrations": "calculated", "log10_rate_per_molecule_per_second": {"rev-vdW-DF2": [-19.4, -14.2, -10.9], "optB88-vdW": [-20.0, -14.7, -11.3], "HSE06-D3(BJ)": [-14.7, -11.3], "ωB97M-V": [-21.4, -15.8, -12.2]}, "notes_on_the_results": {"doubts": ["The layer is crowded, in that its weakest molecule gains 0.4 eV less than a lone one in r²SCAN+rVV10. Any one molecule's loss can relieve that, so a fast loss may only thin the layer."]}}}}, "precursor_on_a_full_layer": {"SiO₂": {"note": "These take the layer as given, though r²SCAN+rVV10 doesn't show it to stay at 400 or 550 °C.", "cell": "1.45 nm², with 149 atoms in the slab and its layer, 1×1 k-points and a cutoff of 570 eV", "doubts": ["Some of these results are doubtful; see the notes after them."], "whole_molecule": {"held_by": "no bond or hydrogen bond, going by distances", "shortest_distances_Å": {"its F to an inhibitor's H": 2.63}, "height_of_its_W_above_the_undisturbed_layer's_highest_heavy_atom_Å": 1.2, "bader_charge_of_the_bound_molecule_e": -0.04, "binding_energy_eV": {"r²SCAN+rVV10": -0.34, "rev-vdW-DF2": -0.26, "optB88-vdW": -0.43, "HSE06-D3(BJ)": -0.39, "ωB97M-V": -0.34, "spread": "0.17 eV (50%)"}, "vibrations": "estimated", "desorption": {"log10_rate_constant_per_second": {"r²SCAN+rVV10": ["at once", "at once", "at once"], "rev-vdW-DF2": ["at once", "at once", "at once"], "optB88-vdW": [12.7, "at once", "at once"], "HSE06-D3(BJ)": ["at once", "at once", "at once"], "ωB97M-V": ["at once", "at once", "at once"]}}}, "fastest_reaction_by_r²SCAN+rVV10_at_400_C": {"equation": "O–[C₃H₉Si]* + WF₆ → O–WF₅* + [C₃H₉Si]F, where the inhibitor's group is in square brackets", "sort": "an attack across the Si–O bond that anchors the inhibitor", "lengths_at_its_top_Å": {"Si–O, parting": 2.3, "Si–F, forming": 1.92, "W–O, forming": 2.03}, "reaction_energy_with_the_by_product_in_the_gas_eV": {"r²SCAN+rVV10": -0.34, "rev-vdW-DF2": -0.25, "optB88-vdW": -0.22, "HSE06-D3(BJ)": -0.35, "ωB97M-V": -0.29, "spread": "0.13 eV (38%)"}, "desorption_barrier_of_the_by_product_eV": "The products lie under 0.1 eV higher apart than where the path ended, which may be a strained state.", "vibrations": "estimated", "log10_prefactor_per_second_at_400_C": 10.6}, "other_reactions": [{"equation": "O–H* + WF₆ → O–WF₅* + HF", "r²SCAN+rVV10": {"reaction_energy_with_the_by_product_in_the_gas_eV": 0.94}}], "notes_on_the_results": {"doubts": ["D3's coefficients for W switch near these structures, by a step of about 0.08 eV for each such atom, so HSE06-D3(BJ)'s values are less sure."]}}}, "precursor_on_a_layer_with_one_molecule_missing": {"SiO₂": {"note": "These take the layer as given, though r²SCAN+rVV10 doesn't show it to stay at 400 or 550 °C.", "cell": "1.45 nm², with 137 atoms in the slab and its layer, 1×1 k-points and a cutoff of 570 eV", "whole_molecule": {"held_by": "no bond or hydrogen bond, going by distances", "shortest_distances_Å": {"its F to an inhibitor's H": 2.37}, "height_of_its_W_above_the_undisturbed_layer's_highest_heavy_atom_Å": 0.2, "bader_charge_of_the_bound_molecule_e": -0.04, "binding_energy_eV": {"r²SCAN+rVV10": -0.41, "rev-vdW-DF2": -0.31, "optB88-vdW": -0.51, "HSE06-D3(BJ)": -0.47, "ωB97M-V": -0.39, "spread": "0.20 eV (49%)"}, "vibrations": "estimated", "desorption": {"log10_rate_constant_per_second": {"r²SCAN+rVV10": [12.9, "at once", "at once"], "rev-vdW-DF2": ["at once", "at once", "at once"], "optB88-vdW": [12.0, 12.8, "at once"], "HSE06-D3(BJ)": [12.4, 13.1, "at once"], "ωB97M-V": ["at once", "at once", "at once"]}}}, "fastest_reaction_by_r²SCAN+rVV10_at_400_C": {"equation": "O–H* + WF₆ → O–WF₅* + HF", "sort": "exchange of its F with the face's O–H", "lengths_at_its_top_Å": {"O–H, parting": 1.28, "H–F, forming": 1.11, "W–O, forming": 2.05}, "reaction_energy_with_the_by_product_in_the_gas_eV": {"r²SCAN+rVV10": 0.14, "rev-vdW-DF2": 0.25, "optB88-vdW": 0.09, "HSE06-D3(BJ)": 0.03, "ωB97M-V": 0.09, "spread": "0.22 eV (157%)"}, "desorption_barrier_of_the_by_product_eV": {"r²SCAN+rVV10": 0.14, "rev-vdW-DF2": -0.06, "optB88-vdW": -0.03, "HSE06-D3(BJ)": -0.11, "ωB97M-V": -0.01, "spread": "0.25 eV (179%)"}, "vibrations": "calculated and from the clean face and estimated", "log10_prefactor_per_second_at_400_C": 11.5}, "other_reactions": [{"equation": "WF₆ → WF₅* + F*", "doubts": ["Some of these results are doubtful; see the notes after them."], "notes_on_the_results": {"doubts": ["At 400 °C its product mostly falls back.", "Its saddle is so flat that the precursor's and the reacting atoms' vibrations show no unstable mode, so it may be only a shoulder."]}}, {"equation": "O–[C₃H₉Si]* + WF₆ → O–WF₅* + [C₃H₉Si]F, where the inhibitor's group is in square brackets", "r²SCAN+rVV10": {"reaction_energy_with_the_by_product_in_the_gas_eV": -0.16}}]}}, "comparison": {"about": "These are calculated steps on ideal slabs, and no forecast of whether or where a film grows, even where the methods agree. A rule that we built on such steps called 22 of 50 published cases of selective deposition rightly (44%), where always saying “no selectivity” gets 25. What follows comes from the same states as the rates above. The precursor's uptake is how often an empty site gains it for at least a second. Where the bound molecule stays that long, every collision is assumed to count, less any that a calculated saddle before that state turns back. Otherwise it's the collisions times the chance of its likeliest reaction that leaves its central atom there. It has a range where a product can fall back or carry that atom off, or where the whole molecule, if it ignored its neighbours, would fill most sites but leaves within a second, as the further step that uses that state up takes a second or no time. Where r²SCAN+rVV10 has a by-product leave within that second, its calculated exit is the further step, and gives no range. By our own criterion the inhibitor stays where a lone molecule takes the layer's form within 100 s at 100 Pa, and then can't return to the gas within a second. A form that loses an H to a metal, or an acidic one to a bare metallic nitride's N or a metal's adsorbed O (whose hop to the metal is assumed), stays instead unless it's over 0.2 eV uphill in free energy, with that H adsorbed or gone as H₂ at 0.1 Pa, and always where we lack the H's energy. The layer is then taken to be complete, unless heat removes one of its molecules, or takes one over the top of a scission on a metal (other than a β hydrogen's), within a second, which may only thin it, and the precursor then has no rate. Nor has it where a form that wouldn't last crosses such a top, or loses one of two fragments other than H, sooner than it returns to the gas. Otherwise, where no form stays the surface is taken to be clean, though a few molecules may still break there, and where only another form does, whose layer wasn't calculated, the precursor has no rate. A layer is full by our own cut-off on what a further molecule gains, and a missing molecule's site is as it was before the inhibitor came. Further bonds, cross-links and reactions of a molecule's leftover ligands are left out, and only a few sorts of loss were searched. A form that has given off a by-product is assumed not to return, though on a hydroxylated oxide it might, by taking a neighbouring OH's proton.", "the_inhibitor's_fate": {"W(110)": {"note": "These leave out a possible way of decomposing, which wasn't searched.", "r²SCAN+rVV10": ["thins or decomposes", "thins or decomposes", "thins or decomposes"], "rev-vdW-DF2": ["thins or decomposes", "thins or decomposes", "thins or decomposes"], "optB88-vdW": ["thins or decomposes", "thins or decomposes", "thins or decomposes"]}, "SiO₂": {"r²SCAN+rVV10": ["stays", "is thinned by heat", "is thinned by heat"], "rev-vdW-DF2": ["stays", "is thinned by heat", "is thinned by heat"], "optB88-vdW": ["stays", "is thinned by heat", "is thinned by heat"], "HSE06-D3(BJ)": ["stays", "is thinned by heat", "is thinned by heat"], "ωB97M-V": ["stays", "is thinned by heat", "is thinned by heat"]}}, "log10_of_the_precursor's_uptake_on_W(110)_over_that_on_SiO₂": {"without the inhibitor": {"r²SCAN+rVV10": [4.8, 4.9, 4.8], "rev-vdW-DF2": [7.2, 6.7, 6.3], "optB88-vdW": [6.3, 6.0, 5.8], "spread": [2.4, 1.8, 1.5]}}, "at_400_C": {"the inhibitor": "By r²SCAN+rVV10, on W(110) the inhibitor thins or decomposes, and on SiO₂ it is thinned by heat. On W(110) the layer's form lasts only if the H that it loses is carried off. On W(110) heat breaks up a better-held molecule of the layer in very roughly 10^-11 s (C₅H₁₄NSi* → CH₂* + C₄H₁₂NSi*, -0.3 eV), though its fragments may rejoin. What that leaves can differ from the calculated gap. On W(110) H₂ removes a better-held molecule of the layer in very roughly 10^-2 s (C₅H₁₄NSi* + H₂ → SiMe₃(NMe₂) + H*, +0.5 eV), which may only thin it, as it's crowded. What that leaves can differ from the calculated gap. On SiO₂ the inhibitor's own barrier is rough, as its top is no saddle. On SiO₂ heat removes a better-held molecule of the layer in very roughly 10^-2 s (C₃H₉OSi* + H* → C₃H₁₀OSi, +2.2 eV), but that uses up the acidic H, and so only thins it. What that leaves can differ from the calculated gap.", "without the inhibitor": "By r²SCAN+rVV10, on W(110) the precursor is taken up by reacting (WF₆ → WF₅* + F* (one of its paths)), at about 10^4 s⁻¹. On SiO₂ the precursor is taken up by reacting (O–H* + WF₆ → O–WF₅* + HF), at about 10^-1 s⁻¹. Its calculated uptake is at least tenfold faster on W(110) by all 3 methods."}}}